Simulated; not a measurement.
{"formula": "C14H10O5", "space_group": "C2/c", "property": "band gap", "method": {"name": "HSE06, without phonons or spin–orbit coupling, but for the values that name the coupling", "program": "dft", "known_error": ""}, "notes": ["Coordinates of k are in the reciprocal axes of the conventional cell."], "structure": {"cell": {"a": 13.093, "b": 6.597, "c": 13.33, "beta": 104.22}, "sites": [["C", "8f", 0.0536, 0.2417, 0.0695], ["C", "8f", 0.067, 0.4752, 0.704], ["C", "8f", 0.0962, 0.4342, 0.1195], ["C", "8f", 0.1122, 0.2917, 0.7442], ["C", "8f", 0.1724, 0.4687, 0.5789], ["C", "8f", 0.184, 0.1958, 0.6995], ["C", "8f", 0.2159, 0.2853, 0.6176], ["H", "8f", 0.0451, 0.0275, 0.4391], ["H", "8f", 0.091, 0.2255, 0.8106], ["H", "8f", 0.1967, 0.456, 0.0163], ["H", "8f", 0.2164, 0.0512, 0.73], ["H", "8f", 0.2244, 0.2862, 0.4137], ["O", "4e", 0, 0.4232, 0.25], ["O", "8f", 0.0212, 0.1545, 0.3968], ["O", "8f", 0.0882, 0.8296, 0.4984]], "relaxed_in": "r²SCAN+rVV10", "starting_structure": "a measured one from the Crystallography Open Database"}, "values": {"band_gap_eV": 3.89, "gap_type": "indirect", "valence_top_at": "zone-boundary point k = (1, 0, 0)", "conduction_bottom_at": "zone-boundary point k = (0.5, 0.5, 0)", "least_direct_gap_eV": 3.96, "least_direct_gap_at": "zone-boundary point k = (0.5, 0.5, 0)", "band_gap_with_spin_orbit_eV": 3.89}, "ground_state": {"method": "r²SCAN+rVV10", "program": "dft", "energy_above_hull_meV_per_atom": 220, "band_gap_eV": 3.13, "magnetic_order": "none"}, "notes_on_the_results": {"notes": ["Spin–orbit coupling doesn't change the gap in r²SCAN on this structure, and so is taken not to change HSE06's.", "The remaining notes are on the crystal's structure and ground state.", "Its volume ends 8% smaller than in the measured structure from which it began. The calculation leaves out thermal and zero-point expansion."]}, "run_times": {"this_property": ["HSE06 single point with band energies (58 atoms, 15 k-points, bands at 6 k-points): 20 s on 16 vCPUs (AMD EPYC).", "r²SCAN single point, 2 runs (58 atoms): 5 s (24 k-points) and 7 s (72 k-points) on 16 vCPUs (AMD EPYC).", "r²SCAN single point with band energies, 3 runs (58 atoms, 24 k-points): from 9 s (bands at 15 k-points) to 11 s (bands at 64 k-points) on 16 vCPUs (AMD EPYC), summing to 30 s.", "r²SCAN+SOC single point with band energies (58 atoms, 24 k-points, with a search for the band edges over many further k-points): 14 s on 16 vCPUs (AMD EPYC).", "Together these used 20 vCPU-minutes.", "Of these, the runs added for a study of the band edges with spin–orbit coupling (methods run: r²SCAN, r²SCAN+SOC) used 15 vCPU-minutes.", "A calculation may also rest on runs that weren't added for it."]}}